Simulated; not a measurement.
{"formula": "Li3BN2", "space_group": "P4_2/mnm", "property": "spin–orbit splittings at the band edges", "method": {"name": "r²SCAN with spin–orbit coupling", "program": "dft", "known_error": "In our tests on 11 semiconductors with no atom heavier than tellurium, r²SCAN's split-off energies were typically 5% under the measured ones (in Carrier and Wei, arXiv:cond-mat/0403409), while its gaps are usually too narrow, and its spin splittings have had only one test against measurement (Sakano et al., arXiv:1205.3005)."}, "notes": ["The bands, and so the gap, were made self-consistent with spin–orbit coupling, with no atom moved.", "The crystal has an inversion, which with time reversal keeps every level twofold, so no band's spins are split.", "Coordinates of k are in the reciprocal axes of the conventional cell.", "The remaining notes are on the crystal's structure and ground state.", "The gap in r²SCAN is typically 20 to 30% too narrow, by our tests."], "structure": {"cell": {"a": 4.631, "c": 5.183}, "sites": [["Li", "2a", 0, 0, 0], ["Li", "4d", 0, 0.5, 0.25], ["B", "2b", 0, 0, 0.5], ["N", "4f", 0.2956, 0.2956, 0]], "relaxed_in": "r²SCAN", "starting_structure": "a measured one from the Crystallography Open Database"}, "values": {"r²SCAN_gap_without_the_coupling_eV": 4.02, "r²SCAN_gap_with_the_coupling_eV": 4.02, "valence_top_at": "A", "conduction_bottom_at": "near k = (0.09, 0.09, 0)", "valence_spin_splitting_meV": 0, "valence_spin_splitting_coefficient_α_eV_Å": 0, "conduction_spin_splitting_meV": 0, "conduction_spin_splitting_coefficient_α_eV_Å": 0}, "ground_state": {"method": "r²SCAN", "program": "dft", "energy_above_hull_meV_per_atom": 0, "magnetic_order": "none"}, "notes_on_the_results": {"notes": ["Without the coupling, neither edge is a threefold level that lies clear of the other bands, so no split-off energy is given."]}, "run_times": {"this_property": ["r²SCAN+SOC single point with band energies (12 atoms, 5×5×5 k-mesh, with a search for the band edges over many further k-points): 5 s on 16 vCPUs (AMD EPYC)."]}}